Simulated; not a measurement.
{"formula": "AgZn3GaS5", "space_group": "P1", "property": "point defect", "of": {"defect": "N on S's site", "site": ["S", "1a", 0.1356, 0.5154, 0.6051]}, "method": {"name": "HSE06 supercell at one k-point, with the atoms held where r²SCAN left them after a search in PBEsol, and corrected for its size", "program": "VASP 6.6.1, with our DFT code for the band gap and the permittivities, and pydefect 0.10.1 for the correction", "known_error": "Only two deep acceptors' levels were checked, which were 0.06 and 0.13 eV deeper than measured; it binds localised holes less deeply than our study in r²SCAN, by up to 2 eV in the widest gaps."}, "notes": ["Only the nearest neighbours are listed, so longer bonds may be left out.", "The remaining notes are on the crystal's structure and ground state.", "r²SCAN puts Cu's and Ag's filled d levels too high, so such a compound's gap is typically 0.6 to 1.1 eV too narrow, and can close."], "caution": "Some of these results are doubtful; see the notes after them.", "structure": {"cell": {"a": 6.339, "b": 6.667, "c": 10.193, "alpha": 70.97, "beta": 90, "gamma": 89.96}, "sites": [["Ag", "1a", 0, 0, 0], ["Ag", "1a", 0.4981, 0.1329, 0.4015], ["Zn", "1a", 0.0056, 0.7866, 0.407], ["Zn", "1a", 0.0064, 0.4077, 0.1982], ["Zn", "1a", 0.497, 0.3434, 0.9973], ["Zn", "1a", 0.5087, 0.9243, 0.8072], ["Zn", "1a", 0.512, 0.5241, 0.6027], ["Zn", "1a", 1.0029, 0.596, 0.8029], ["Ga", "1a", 0.0052, 0.1915, 0.6002], ["Ga", "1a", 0.5057, 0.7268, 0.2027], ["S", "1a", 0.1007, 0.1283, 0.4016], ["S", "1a", 0.1356, 0.5154, 0.6051], ["S", "1a", 0.1349, 0.3567, 1.0011], ["S", "1a", 0.1393, 0.9303, 0.784], ["S", "1a", 0.1457, 0.7206, 0.2161], ["S", "1a", 0.6025, 0.9985, 0.0085], ["S", "1a", 0.6338, 0.6, 0.7976], ["S", "1a", 0.6369, 0.7737, 0.4], ["S", "1a", 0.6377, 0.4181, 0.1877], ["S", "1a", 0.6456, 0.1926, 0.6179]], "relaxed_in": "r²SCAN", "starting_structure": "a calculated one from the Materials Project"}, "values": {"host_band_gap_eV": 2.85, "stable_charges": [0, -1], "further_charges_may_be_stable": true, "transition_levels": [{"charges": "0/-1", "above_valence_band_eV": null, "below_conduction_band_eV": null}]}, "ground_state": {"method": "r²SCAN", "program": "our DFT code", "energy_above_hull_meV_per_atom": 13, "magnetic_order": "none"}, "notes_on_the_results": {"notes": ["Charges from +1 to −1 were calculated, in a supercell of 80 atoms whose images lie 12.0 Å apart. There, at one mean-value k-point, away from Γ, VASP relaxed twelve defect structures with PBEsol, and then, with r²SCAN, the best at each charge that the defect held. A relaxation stops, often at its first step in the second functional, once it is predicted to gain under 4 meV more in the first or 8 meV in the second, and that gain is counted. One that runs out of steps may have up to 50 meV left. The size correction (after Kumagai and Oba) uses a static permittivity of 8.5 to 8.9 by axis. Of three sites it is on the one that is lowest at a charge of −1, by 0.31 and 0.34 eV in PBEsol. Its other charges were started only there, and on another site its levels may differ. Of the ten sites that S has, only three were calculated.", "VASP then ran HSE06 on two of the defect's structures and on the perfect cell, with the atoms held. Those are the states that were stable in r²SCAN or might become so, and the hybrid hasn't tested any other charge. The valence-band top is the perfect cell's highest level, moved by r²SCAN's step from its k-point to the true top, and the gap of 2.9 eV is HSE06's by our DFT code.", "As the Fermi level rises through the gap, the defect's charge goes from 0 to −1. (0/−1) isn't settled: at a charge of 0, the study in r²SCAN, with self-interaction taken out, traps its hole, and the hybrid binds it less than that study does, and by under 0.6 eV if at all, on a structure from that study. It isn't known whether the defect can turn positive.", "Counting from the valence-band top, the study from r²SCAN's energies, in the same gap, has (0/−1) at 0.38 eV. That study's energy at a charge of 0 isn't plain r²SCAN's, whose self-interaction tends to spread a carrier. The trapped hole's energy is taken from its orbital, as calculated in the same structure without that carrier.", "At a charge of −1, it has 1 Ga at 1.93 Å and 3 Zn at 2.00 Å, where S had 1 Ga at 2.33 Å and 3 Zn at 2.38 to 2.40 Å.", "With self-interaction taken out, the study in r²SCAN traps a hole 0.38 eV from the valence-band top, at a charge of 0. Methods can differ by half an eV or more on such a carrier, even on one structure.", "These further numbers aren't settled. A state at a charge of 0 isn't counted, since a carrier is bound less than in r²SCAN with its self-interaction taken out. If it is counted, then by HSE06's own states, at 0 and −1, (0/−1) lies 0.15 eV above the valence-band top.", "No starting structure put a second hole into the first one's distortion, so a state with two may lie lower than any here, which would deepen its level or add one.", "HSE06 often makes so wide a gap too narrow, by a few tenths of an eV or, in the widest, by over 2 eV, so levels may lie further from one edge or both than is given, and one just inside the true gap may be missed."]}, "run_times": {"this_property": ["Our DFT code, r²SCAN single point (20 atoms, 24 k-points): 15 s on 4 vCPUs (AMD EPYC 9R45).", "Our DFT code, HSE06 single point (20 atoms, 24 k-points): 3.4 min on 16 vCPUs (AMD EPYC).", "Our DFT code, r²SCAN single point with band energies (20 atoms, 75 k-points, bands at 4 k-points): 51 s on 4 vCPUs (AMD EPYC 9R45).", "Our DFT code, r²SCAN DFPT Γ-point phonons, permittivity and Born charges with their ground state (20 atoms, 36 k-points, further k-points of its own for the field's response): 3.8 min on 16 vCPUs (AMD EPYC).", "pydefect, finite-size charge corrections, 16 runs: 2 to 4 s each on 4 vCPUs, summing to 40 s.", "Its runs, timed or not, include those on the perfect crystal, and the semilocal search for the defect's structures."]}}